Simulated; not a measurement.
{"property": "how strain changes a hop's barrier", "host": "zinc-blende ZnS", "formula": "ZnS", "defect": "an interstitial Al", "symbol": "Al_i", "method": "Plane-wave PAW DFT, in a supercell of 256 sites with one k-point away from Γ, Gaussian smearing of 0.01 eV and no symmetry, at 0 K and without vibrations, dispersion or spin–orbit coupling. The starts are the lowest form and the highest saddle of the lowest path for long-range travel that a search with elastic bands had found in r²SCAN, without strain and with an older build. r²SCAN relaxed the atoms to 0.005 eV/Å without strain, and to 0.01 at each strain of the series. The saddle, to twice those forces, came from a minimum-mode search that tested its curvature and order once but not its ends, and was mostly followed by relaxations across that mode and our own Newton steps along it. HSE06 and PBEsol each moved the atoms again, without strain. Each method has its own lattice and elastic constants, and its cutoff's middle is 450 eV in r²SCAN, 390 eV in HSE06 and 390 eV in PBEsol. Each relaxed cell was searched for lower electronic states. A strained one starts from the unstrained structure and magnetic order, so another form may come lower under strain. Dipoles come from the stress less the perfect supercell's, averaged over the defect's own symmetry. Charged formation energies have Kumagai and Oba's correction, with r²SCAN's static permittivity and its slope in the strain. Their dipoles take the band edge's own slope, in place of the program's estimated offset. A barrier is a plain difference of energies.", "known_error": "This kind missed its check against measurements. The main methods missed five measured migration volumes, all small, by 93% of their mean size on average. Only one was in a host with a gap, germanium, where r²SCAN has the right sign but over twice the size. No saddle's anisotropy was checked. A migration volume can depend on the supercell's size, mostly in oxides and Ge. In r²SCAN a larger supercell changed 13 of 77 migration volumes by over 10% and 0.5 Å³, with a median of 19% among those. Ten of them were among the 32 in oxides, and two among the five in Ge.", "definitions": "Strain and stress are positive in tension. The conventional cell's a lies along x and its b in the plane of x and y, and tensors are listed as xx, yy, zz, yz, xz and xy. The elastic dipole is minus the formation energy's slope in the strain, with the atoms' chemical potentials fixed. The relaxation volume is that energy's slope in the pressure, where 1 Å³ is 6.24 meV/GPa. It's the crystal's change of volume at a fixed number of sites. An atom's listed neighbours are only its nearest, and may leave out bonds that are over about a tenth longer. A charged defect's values depend on where its electrons go, and have the Fermi level tied to the valence band's top unless they name the conduction band. Where a strain splits either edge, dipoles and slopes take its mean. The barrier is the saddle's energy over the lowest form's, which needn't lie beside it, and leaves out the defect's formation. The migration dipole is the saddle's less the mean over the lowest form's orientations, and a positive migration volume means that pressure raises the barrier. Under biaxial strain the crystal is a film on the named plane with a free face, and under uniaxial stress a bar along the named direction with free sides, both by linear elasticity. Planes or directions that are alike in r²SCAN are listed apart where another method tells them apart. They may be alike only by chance. Otherwise that method's state has less symmetry, or a slight distortion was averaged away in r²SCAN, and then which of them is singled out is arbitrary. Slopes are for the printed orientation under each equivalent plane or direction. The series takes at each sign the one that lowers the energy most, as if the defect could turn, and does so for the form and the saddle separately, so it gives the easiest copy of this hop, which needn't be enough for long-range travel. The barrier's slopes hold only while a strain splits the lowest form's orientations by less than kT.", "notes": ["In its lowest form the added Al has taken a site of Zn, and the atom between the sites is the Zn that it ousted.", "Another saddle on the path lay within 0.15 eV of this one, and could become the highest under strain.", "Another path's top lay within 0.15 eV of this saddle, and could come lower under strain.", "This charge needn't be the stable one at a given Fermi level."], "host_crystal": {"space_group": "F-43m", "a_b_c_Å": {"r²SCAN": [5.39, 5.39, 5.39], "HSE06": [5.425, 5.425, 5.425], "PBEsol": [5.357, 5.357, 5.357]}, "volume_per_atom_Å3": {"r²SCAN": 19.58, "HSE06": 19.96, "PBEsol": 19.21}, "bulk_modulus_GPa": {"r²SCAN": 79, "HSE06": 75, "PBEsol": 79}, "elastic_constants_in_r²SCAN_GPa": {"C11": 107, "C12": 64, "C44": 50}, "band_gap_eV": {"r²SCAN": 2.71, "HSE06": 3.28, "PBEsol": 2.09}, "gap_under_pressure_meV_per_GPa": {"r²SCAN": 58.5, "HSE06": 63.2, "PBEsol": 54.6}}, "lowest_form": {"charge": 1, "net_spin_μB": 0, "structure_in_r²SCAN": {"point_group_within_0.04_Å": "3m", "in_words": "One Al has 4 S at 2.38 to 2.47 Å and 1 Zn at 2.42 Å, and lies 0.42 Å from a site of Zn, which in the perfect crystal has 4 neighbours at a mean 2.33 Å. One Zn lies between the sites, with 1 Al at 2.42 Å, 3 Zn at 2.47 Å and 3 S at 2.48 Å.", "nearest_atoms_Å": ["Al -0.70 0.70 -0.70", "Zn 0.70 -0.70 0.70", "S 0.41 -0.41 -2.49", "S -2.49 -0.41 0.41", "S 0.41 2.49 0.41", "S -2.12 2.12 -2.12", "Zn 1.81 -1.81 -1.21", "Zn -1.21 -1.81 1.81", "Zn 1.81 1.21 1.81", "S 0.42 -3.15 0.42", "S 3.15 -0.42 0.42", "S 0.42 -0.42 3.15"]}, "Bader_charges_and_volumes_in_r²SCAN": "Al +2.26 e and 5.7 Å³; Zn -0.06 e and 15.4 Å³; the perfect host's S -0.97 e and 26.1 Å³; the perfect host's Zn +0.97 e and 13.1 Å³", "elastic_dipole_eV": {"r²SCAN": [10.0, 10.0, 10.0, 1.6, -1.6, 1.6], "HSE06": [9.3, 9.3, 9.3, 1.8, -1.8, 1.8], "PBEsol": [10.2, 10.2, 10.2, 1.5, -1.5, 1.5]}, "relaxation_volume_Å3": {"r²SCAN": 20.5, "HSE06": 19.9, "PBEsol": 20.7}, "relaxation_volume_with_the_Fermi_level_at_the_conduction_band_Å3": {"r²SCAN": 29.8, "HSE06": 30.0, "PBEsol": 29.4}}, "saddle": {"charge": 1, "net_spin_μB": 0, "structure_in_r²SCAN": {"point_group_within_0.04_Å": "m", "in_words": "One Al lies between the sites, with 3 S at 2.45 to 2.50 Å, 3 Zn at 2.50 to 2.58 Å and 1 Zn at 2.74 Å. One Zn has 1 S at 2.17 Å, 3 S at 2.41 to 2.52 Å and 1 Al at 2.50 Å, and lies 0.62 Å from a site of Zn, which in the perfect crystal has 4 neighbours at a mean 2.33 Å. The host's other largest moves are S by 0.45 Å, Zn by 0.38 Å, Zn by 0.38 Å and S by 0.33 Å.", "nearest_atoms_Å": ["Zn 0.76 -0.70 -0.70", "Al -0.76 0.70 0.70", "S 2.05 -1.93 -1.93", "S -0.76 0.85 -1.74", "S -0.76 -1.74 0.85", "S 1.72 0.94 0.94", "Zn -2.46 2.50 -0.03", "Zn -2.46 -0.03 2.50", "Zn 0.33 2.48 2.48", "S -3.94 1.07 1.07"]}, "Bader_charges_and_volumes_in_r²SCAN": "Al +1.24 e and 11.4 Å³; Zn +0.86 e and 13.3 Å³", "elastic_dipole_eV": {"r²SCAN": [13.1, 12.7, 12.7, 5.2, -3.9, -3.9], "HSE06": [12.6, 12.2, 12.2, 5.2, -4.0, -4.0], "PBEsol": [12.6, 11.9, 12.6, 3.3, -2.5, -3.3]}, "relaxation_volume_Å3": {"r²SCAN": 26.2, "HSE06": 26.4, "PBEsol": 25.1}, "relaxation_volume_with_the_Fermi_level_at_the_conduction_band_Å3": {"r²SCAN": 35.6, "HSE06": 36.5, "PBEsol": 33.8}}, "hop": {"largest_moves_between_its_ends": "Al by (0.0, -0.8, 0.8) Å, S by (-0.5, 0.4, 0.5) Å and S by (0.5, -0.5, -0.4) Å", "barrier_eV": {"r²SCAN": 0.95, "HSE06": 0.71, "PBEsol": 0.77}, "migration_dipole_eV": {"r²SCAN": [3.0, 2.7, 2.7, 5.2, -3.9, -3.9], "HSE06": [3.3, 2.9, 2.9, 5.2, -4.0, -4.0], "PBEsol": [2.4, 1.7, 2.4, 3.3, -2.5, -3.3]}, "migration_volume_Å3": {"r²SCAN": 5.7, "HSE06": 6.5, "PBEsol": 4.4}, "slopes_of_the_barrier": {"meV_per_%_of_biaxial_strain": {"(0 0 1)": {"r²SCAN": -25, "HSE06": -28, "PBEsol": -12}, "(0 1 0)": {"r²SCAN": -25, "HSE06": -28, "PBEsol": -28}, "(1 0 0)": {"r²SCAN": -18, "HSE06": -19, "PBEsol": -12}}, "meV_per_%_of_strain_under_uniaxial_stress": {"[1 1 0]": {"r²SCAN": 25, "HSE06": 25, "PBEsol": 27}, "[1 -1 0], [1 0 -1]": {"r²SCAN": -51, "HSE06": -53, "PBEsol": -39}, "[0 1 1]": {"r²SCAN": -60, "HSE06": -61, "PBEsol": -38}, "[0 1 -1]": {"r²SCAN": 42, "HSE06": 42, "PBEsol": 27}, "[1 0 1]": {"r²SCAN": 25, "HSE06": 25, "PBEsol": 11}}}, "classical_rates_with_an_assumed_prefactor_of_1e13_per_s": {"at_400_°C": {"log10_of_hops_per_s": {"r²SCAN": 5.9, "HSE06": 7.7, "PBEsol": 7.2}, "factor_at_1_GPa_of_pressure": {"r²SCAN": 0.54, "HSE06": 0.5, "PBEsol": 0.62}, "range_of_the_methods_in_decades": 1.8}}}, "agreement_of_the_methods": "Each of the defect's volumes and slopes has 3 methods. Of the 13 that aren't close to zero, they agree on every sign, and their range is a median 27% of the largest size.", "series_in_r²SCAN": {"hydrostatic_pressure": {"volume_change_%": [-1.5, 0.0, 1.5], "pressure_GPa": [1.22, 0.0, -1.14], "lowest_form": {"mean_distance_from_Al_to_its_4_nearest_S_Å": [2.39, 2.402, 2.414]}, "saddle": {"mean_distance_from_Al_to_its_3_nearest_S_Å": [2.465, 2.467, 2.473]}, "barrier_eV": [0.991, 0.95, 0.907]}, "biaxial_strain_on_(0 0 1)_unless_another_is_named": {"strain_%": [-2.0, -1.0, 0.0, 1.0, 2.0], "stress_GPa": [-2.03, -0.98, 0.0, 0.92, 1.78], "volume_change_per_unit_strain": 0.8, "lowest_form": {"mean_distance_from_Al_to_its_4_nearest_S_Å": [2.389, 2.395, 2.402, 2.408, 2.415]}, "saddle": {"plane": ["(1 0 0)", "(1 0 0)", null, "(0 0 1)", "(0 0 1)"], "mean_distance_from_Al_to_its_3_nearest_S_Å": [2.459, 2.462, 2.467, 2.471, 2.476]}, "barrier_eV": [0.976, 0.966, 0.95, 0.923, 0.892]}, "uniaxial_stress_along_[1 1 0]_unless_another_is_named": {"strain_%": [-1.0, 0.0, 1.0], "stress_GPa": [-0.99, 0.0, 0.96], "volume_change_per_unit_strain": 0.41, "lowest_form": {"direction": ["[1 -1 0]", null, "[1 1 0]"], "mean_distance_from_Al_to_its_4_nearest_S_Å": [2.399, 2.402, 2.406]}, "saddle": {"direction": ["[0 1 -1]", null, "[0 1 1]"], "mean_distance_from_Al_to_its_3_nearest_S_Å": [2.445, 2.467, 2.448]}, "barrier_eV": [0.92, 0.95, 0.902]}}, "run_times": ["r²SCAN relaxation and search for lower states of the perfect supercell, in the DFT code (256 atoms): 191 s on 32 vCPUs (AMD EPYC).", "r²SCAN relaxation and search for lower states, in the DFT code (257 atoms): 317 s on 32 vCPUs (AMD EPYC 9755).", "r²SCAN relaxations and searches for lower states under strain of the perfect supercell, in the DFT code, 7 runs (256 atoms): 303 to 923 s each on 32 vCPUs (AMD EPYC, Intel Xeon).", "r²SCAN relaxations and searches for lower states under strain, in the DFT code (257 atoms): 2,028 s on 32 vCPUs (AMD EPYC 9755).", "r²SCAN saddle search and search for lower states, in the DFT code (257 atoms): 1,646 s on 32 vCPUs (AMD EPYC 9755).", "r²SCAN saddle searches and searches for lower states under strain, in the DFT code (257 atoms): 3,531 s on 32 vCPUs (AMD EPYC 9755).", "HSE06 relaxation and search for lower states of the perfect supercell, in the DFT code (256 atoms): 50 s on one H200.", "HSE06 relaxation and search for lower states, in the DFT code (257 atoms): 61 s on one H100.", "HSE06 saddle search and search for lower states, in the DFT code (257 atoms): 63 s on one H100.", "PBEsol relaxation and search for lower states of the perfect supercell, in the DFT code (256 atoms): 278 s on 16 vCPUs (Intel Xeon).", "PBEsol relaxation and search for lower states, in the DFT code (257 atoms): 489 s on 16 vCPUs (Intel Xeon Platinum 8488C).", "PBEsol saddle search and search for lower states, in the DFT code (257 atoms): 2,255 s on 16 vCPUs (Intel Xeon Platinum 8488C)."]}